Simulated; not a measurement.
{"formula": "TaSbO4", "space_group": "Pnna", "property": "surface energy and band edges", "of": {"face": "(0 0 1)", "termination": "O (out of 4 O), with half a plane of Ta at 1.28 Å, Sb at 1.55 Å, 2 O at 2.11 Å, 3 O (out of 4 O) at 2.51 Å and 2 O at 2.94 Å beneath it as cut"}, "method": {"name": "r²SCAN on a slab", "program": "dft"}, "notes": ["The cut isn't flat, but goes round some atoms.", "The cut breaks 9.1 Ta–O (2.04 Å) bonds per nm², besides 9.1 Sb–O (2.84 Å) contacts, for the two new faces together.", "The slab is bare and stoichiometric. A learned potential (PET-OMat) chose its cut and starting positions, from which r²SCAN relaxed it, with its middle held.", "The values leave out spin–orbit coupling.", "The remaining notes are on the crystal's structure and ground state.", "In a wide-gap oxide of Ti, V, Nb, Ta, Mo or W, the gap in r²SCAN is typically 0 to 15% below the measured edge of absorption, by our tests."], "caution": "Some of these results are doubtful; see the notes after them.", "values": {"surface_energy_J_per_m2": null, "ionisation_energy_eV": null, "electron_affinity_eV": null}, "structure": {"cell": {"a": 5.56, "b": 11.887, "c": 4.97}, "sites": [["Ta", "4d", 0.1236, 0.25, 0.25], ["Sb", "4c", 0.25, 0, 0.6958], ["O", "8e", 0.0808, 0.0948, 0.4165], ["O", "8e", 0.1513, 0.6991, 0.5075]], "relaxed_in": "r²SCAN", "starting_structure": "a calculated one from the Materials Project", "slab": {"atoms": 120, "thickness_A": 24.8, "surface_cell": {"a": 5.56, "b": 11.89, "gamma": 90.0}}}, "ground_state": {"method": "r²SCAN", "program": "dft", "energy_above_hull_meV_per_atom": 0, "magnetic_order": "none"}, "notes_on_the_results": {"notes": ["More than 3.5 Å below the face, neighbouring atoms move 0.5 Å against each other as the slab relaxes, so it may no longer be a piece of this crystal. So its figures are unreliable, and none is given as a value."], "on_the_method": {"known_error": "None applies, since it gives no value."}}, "run_times": {"this_property": ["The learned potential PET-OMat, first guess at the structure, which DFT may not use (24 atoms): 10 s on 4 vCPUs (Intel Xeon).", "The learned potential PET-OMat, screening and relaxations of candidate slabs, 3 runs (at most 128 atoms): from 2.6 min (1 face) to 12 min (13 faces) on 16 vCPUs (AMD EPYC), summing to 17 min.", "r²SCAN relaxation in a fixed cell (24 atoms, 12 k-points, cell with vacuum, 7 steps): 18 s on 4 vCPUs (AMD EPYC).", "r²SCAN single point, 2 runs (24 atoms): 9 s (60 k-points) and 13 s (20 k-points, cell with vacuum) on 4 vCPUs (AMD EPYC).", "r²SCAN relaxation in a fixed cell, 5 runs (cell with vacuum): from 23 s (48 atoms, 12 k-points, 6 steps) to 2.6 min (120 atoms, 6 k-points, 10 steps) on 16 vCPUs (AMD EPYC), summing to 7.0 min.", "r²SCAN single point, 6 runs (cell with vacuum): from 15 s (72 atoms, 3 k-points) to 58 s (120 atoms, 8 k-points) on 16 vCPUs (AMD EPYC), summing to 3.6 min.", "r²SCAN single point, 3 runs (24 atoms): from 12 s (9 k-points, cell with vacuum) to 16 s (40 k-points) on 4 vCPUs (AMD EPYC), summing to 44 s.", "r²SCAN single point with band energies, 3 runs (cell with vacuum): from 40 s (48 atoms, 20 k-points, bands at 38 k-points) to 2.7 min (120 atoms, 8 k-points, bands at 18 k-points) on 16 vCPUs (AMD EPYC), summing to 4.9 min.", "r²SCAN single point with band energies, 2 runs (24 atoms, bands at 1 k-point): 9 s (18 k-points) and 10 s (30 k-points) on 4 vCPUs (AMD EPYC).", "HSE06 single point with band energies (24 atoms, 18 k-points, bands at 3 k-points): 20 s on 16 vCPUs (AMD EPYC).", "HSE06 single point, 2 runs (cell with vacuum): 34 s (24 atoms, 9 k-points) and 83 s (72 atoms, 3 k-points) on 16 vCPUs.", "Together these used 9.5 vCPU-hours.", "These runs were for 3 cuts of its faces together."]}}